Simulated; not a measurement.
{"formula": "K2CdO2", "space_group": "Pbcn", "property": "point defect", "of": {"defect": "Li on Cd's site"}, "method": {"name": "HSE06 supercell at one k-point, with the atoms held where r²SCAN left them after a search in PBEsol, and corrected for its size", "program": "VASP 6.6.1, with our DFT code for the band gap and the permittivities, and pydefect 0.10.1 for the correction", "known_error": "Only two deep acceptors' levels were checked, which were 0.06 and 0.13 eV deeper than measured; it binds localised holes less deeply than our study in r²SCAN, by up to 2 eV in the widest gaps."}, "notes": ["Charges from +3 to −1 were calculated, in a supercell of 80 atoms whose images lie 12.3 Å apart. There, at one mean-value k-point, away from Γ, VASP relaxed 19 defect structures with PBEsol, and then, with r²SCAN, the best at each charge that the defect held. A relaxation stops, often at its first step in the second functional, once it is predicted to gain under 4 meV more in the first or 8 meV in the second, and that gain is counted. One that runs out of steps may have up to 50 meV left. The size correction (after Kumagai and Oba) uses a static permittivity of 8.4 to 11.5 by axis.", "The remaining notes are on the crystal's structure and ground state.", "The gap of an oxide of Zn, Cd, In or tetravalent Sn in r²SCAN is often half the real one."], "caution": "Some of these results are doubtful; see the notes after them.", "structure": {"cell": {"a": 9.974, "b": 6.173, "c": 6.196}, "sites": [["K", "8d", 0.1554, 0.102, 0.1087], ["Cd", "4c", 0, 0.5388, 0.25], ["O", "8d", 0.0992, 0.3003, 0.4794]], "relaxed_in": "r²SCAN", "starting_structure": "a measured one from the Crystallography Open Database"}, "values": {"stable_charges": null, "transition_levels": null}, "ground_state": {"method": "r²SCAN", "program": "our DFT code", "energy_above_hull_meV_per_atom": 0, "magnetic_order": "none"}, "notes_on_the_results": {"notes": ["VASP then ran HSE06 on four of the defect's structures and on the perfect cell, with the atoms held. Those are the states that were stable in r²SCAN or might become so, and the hybrid hasn't tested any other charge. The valence-band top is the perfect cell's highest level, moved by r²SCAN's step from its k-point to the true top, and the gap of 2.7 eV is HSE06's by our DFT code.", "Its levels in HSE06 aren't settled, since not every run finished soundly.", "Counting from the valence-band top, the study from r²SCAN's energies, in the same gap, has (+1/0) unsettled at 0.41 eV; (0/−1) at 1.61 eV. That study's energy at a charge of 0 isn't plain r²SCAN's, whose self-interaction tends to spread a carrier. The trapped hole's energy is taken from its orbital, as calculated in the same structure without that carrier. Not all of that study's levels are settled.", "These further numbers aren't settled. By HSE06's own states, at +1, 0 and −1, (+1/0) lies 0.68 eV above the valence-band top, and (0/−1) lies 1.20 eV above the valence-band top.", "The remaining notes are on the crystal's structure and ground state.", "Learned potentials relaxed some other structures of this formula and put them higher, and DFT didn't calculate them, so one may still be lower."]}, "run_times": {"this_property": ["Our DFT code, r²SCAN single point (20 atoms, 24 k-points): 21 s on 4 vCPUs (Intel Xeon).", "Our DFT code, HSE06 single point (20 atoms, 24 k-points): 69 s on 16 vCPUs (AMD EPYC).", "Our DFT code, r²SCAN single point with band energies (20 atoms, 75 k-points, bands at 4 k-points): 37 s on 4 vCPUs (Intel Xeon).", "Our DFT code, r²SCAN DFPT Γ-point phonons, permittivity and Born charges with their ground state (20 atoms, 36 k-points, further k-points of its own for the field's response): 97 s on 16 vCPUs (AMD EPYC).", "pydefect, finite-size charge corrections, 29 runs: 2 to 3 s each on 4 vCPUs, summing to 65 s.", "Its runs, timed or not, include those on the perfect crystal, and the semilocal search for the defect's structures."]}}